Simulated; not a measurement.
{"formula": "C36H29N3O8", "space_group": "P1", "property": "effective masses", "method": {"name": "r²SCAN+rVV10 without spin–orbit coupling or phonons, as the bare bands' conductivity masses, averaged over each edge's carriers at 300 K", "program": "The DFT code and BoltzTraP2 26.3.1"}, "notes": ["A carrier's mass is the harmonic mean over directions.", "The distance to the next band is the least at one k-point, among the states within 0.1 eV of the edge.", "A density-of-states mass gives the effective density of states at 300 K, and can lie under the conductivity mass where a band isn't parabolic.", "Values are capped at 50 mₑ. A heavier mass is only rough, and the interpolation's noise can make it far too light.", "Coordinates of k are in the reciprocal axes of the conventional cell."], "caution": "Some of these results are doubtful; see the notes after them.", "structure": {"cell": {"a": 8.006, "b": 8.113, "c": 11.901, "alpha": 83.12, "beta": 82.37, "gamma": 68.6}, "sites": [["C", "1a", 0, 0, 0], ["C", "1a", 0.012, 0.2094, 0.3419], ["C", "1a", 0.0822, 0.2502, 0.4438], ["C", "1a", 0.0763, 0.1017, 0.9034], ["C", "1a", 0.0781, 0.7757, 0.1487], ["C", "1a", 0.1853, 0.0818, 0.5154], ["C", "1a", 0.1985, 0.8309, 0.8028], ["C", "1a", 0.3292, 0.5565, 0.7027], ["C", "1a", 0.3471, 0.7072, 0.7343], ["C", "1a", 0.358, 0.9666, 0.4541], ["C", "1a", 0.3734, 0.8041, 0.4176], ["C", "1a", 0.3885, 0.2481, 0.1899], ["C", "1a", 0.3818, 0.0195, 0.8045], ["C", "1a", 0.4319, 0.0887, 0.1323], ["C", "1a", 0.4716, 0.4351, 0.6405], ["C", "1a", 0.5059, 0.0217, 0.4336], ["C", "1a", 0.5082, 0.741, 0.7037], ["C", "1a", 0.5052, 0.5408, 0.9792], ["C", "1a", 0.5331, 0.6996, 0.3606], ["C", "1a", 0.529, 0.8935, 0.7356], ["C", "1a", 0.5604, 0.6776, 0.9996], ["C", "1a", 0.6314, 0.465, 0.6099], ["C", "1a", 0.6251, 0.3953, 0.9245], ["C", "1a", 0.6522, 0.6182, 0.6406], ["C", "1a", 0.6663, 0.9172, 0.3771], ["C", "1a", 0.6799, 0.7562, 0.3399], ["C", "1a", 0.6883, 0.9238, 0.7035], ["C", "1a", 0.7357, 0.6695, 0.9639], ["C", "1a", 0.7798, 0.3371, 0.5432], ["C", "1a", 0.8016, 0.3849, 0.8895], ["C", "1a", 0.8133, 0.6518, 0.6092], ["C", "1a", 0.8258, 0.3272, 0.1949], ["C", "1a", 0.8301, 0.8033, 0.6403], ["C", "1a", 0.8555, 0.5235, 0.9093], ["C", "1a", 0.9323, 0.2284, 0.8293], ["C", "1a", 0.9638, 0.5259, 0.5419], ["H", "1a", 0.0247, 0.6879, 0.1147], ["H", "1a", 0.0967, 0.0065, 0.5434], ["H", "1a", 0.1372, 0.179, 0.942], ["H", "1a", 0.1734, 0.3208, 0.4097], ["H", "1a", 0.1991, 0.6987, 0.1898], ["H", "1a", 0.216, 0.1268, 0.5909], ["H", "1a", 0.2041, 0.5335, 0.7273], ["H", "1a", 0.2597, 0.7593, 0.4334], ["H", "1a", 0.3513, 0.0118, 0.1749], ["H", "1a", 0.4041, 0.123, 0.0434], ["H", "1a", 0.3682, 0.5476, 0.0062], ["H", "1a", 0.4582, 0.3171, 0.6153], ["H", "1a", 0.4973, 0.1472, 0.4618], ["H", "1a", 0.4657, 0.7902, 0.0422], ["H", "1a", 0.5419, 0.5737, 0.3331], ["H", "1a", 0.575, 0.0102, 0.1347], ["H", "1a", 0.5819, 0.2891, 0.9082], ["H", "1a", 0.7015, 0.0419, 0.7286], ["H", "1a", 0.7268, 0.4542, 0.1691], ["H", "1a", 0.7808, 0.961, 0.3643], ["H", "1a", 0.7645, 0.2262, 0.2149], ["H", "1a", 0.8048, 0.6734, 0.2965], ["H", "1a", 0.7786, 0.7775, 0.9767], ["H", "1a", 0.8609, 0.1531, 0.7992], ["H", "1a", 0.9359, 0.2854, 0.128], ["H", "1a", 0.9543, 0.8273, 0.6143], ["H", "1a", 0.9913, 0.5197, 0.8806], ["H", "1a", 1.0045, 0.2759, 0.7555], ["H", "1a", 0.9771, 0.8612, 0.2073], ["O", "1a", 0.0644, 0.0657, 0.304], ["O", "1a", 0.0552, 0.8097, 0.8325], ["O", "1a", 0.1073, 0.5466, 0.5136], ["O", "1a", 0.1328, 0.883, 0.056], ["O", "1a", 0.391, 0.1548, 0.8343], ["O", "1a", 0.7708, 0.2011, 0.5146], ["O", "1a", 0.8416, 0.029, 0.0261], ["O", "1a", 0.8938, 0.3551, 0.2945], ["N", "1a", 0.2258, 0.9783, 0.8351], ["N", "1a", 0.3533, 0.3748, 0.2369], ["N", "1a", 0.936, 0.3763, 0.5124]], "relaxed_in": "r²SCAN+rVV10", "starting_structure": "a measured one from the Crystallography Open Database"}, "values": {"electron_mass_mₑ": 1.8, "electron_masses_by_direction_mₑ": {"at 6° from [110]": 0.84, "at 5° from [1−10]": 2.0, "normal to the ab plane": "over 50"}, "electron_density_of_states_mass_mₑ": 2.7, "effective_density_of_conduction_states_at_300_K_per_cm3": 1.1e+20, "conduction_bottom_at": "Γ", "distance_to_the_next_conduction_band_eV": 1.73, "hole_mass_mₑ": "over 50", "hole_masses_by_direction_mₑ": {"at 6° from [1−1−1]": 37, "at 24° from b": "over 50", "at 26° from a": "over 50"}, "hole_density_of_states_mass_mₑ": 17, "effective_density_of_valence_states_at_300_K_per_cm3": 1.7e+21, "valence_top_at": "zone-boundary point k = (0, 0.5, 0.5)", "distance_to_the_next_valence_band_eV": 0.17}, "ground_state": {"method": "r²SCAN+rVV10", "program": "dft", "energy_above_hull_meV_per_atom": 200, "magnetic_order": "none"}, "notes_on_the_results": {"notes": ["Electrons, whose edge lies at Γ: 0.84 mₑ at 6° from [110], 1.98 at 5° from [1−10] and over 100000 normal to the ab plane, with a harmonic mean of 1.77. Their density-of-states mass, with all bands and valleys, is 2.70 mₑ. At the edge's own wavevector, the next band lies 1.86 eV higher. Among the states within 0.1 eV of the edge, that vertical distance falls to about 1.73 eV.", "The valence band comes within 0.02 eV of its top at Γ too.", "Holes, whose edge lies at the zone-boundary point k = (0, 0.5, 0.5): 37.3 mₑ at 6° from [1−1−1], 290 at 24° from b and 520 at 26° from a, with a harmonic mean of 93. Their band comes within 0.02 eV of that edge at Γ, where the gap counts as direct. Their density-of-states mass, with all bands and valleys, is 16.6 mₑ. At the edge's own wavevector, the next band lies 0.19 eV lower. Among the states within 0.1 eV of the edge, that vertical distance falls to about 0.17 eV.", "The remaining notes are on the crystal's structure and ground state.", "In our tests on crystals of molecules, so narrow a gap in r²SCAN+rVV10 was typically 25 to 40% narrower than HSE06's, which may itself be too narrow."], "on_the_method": {"known_error": "We have no test on crystals of molecules or on bands as narrow as its holes', whose masses depend strongly on the functional, and whose real carriers often hop as small polarons."}}, "run_times": {"this_property": ["r²SCAN+rVV10 single point with band energies, 6 runs (76 atoms, 18 k-points): from 12 s (bands at 2 k-points) to 4.6 min (bands at 320 k-points) on 16 vCPUs, summing to 14 min.", "BoltzTraP2, band interpolation and Boltzmann transport (76 atoms, 5 bands, 507 irreducible k-points): 4 s on 4 vCPUs (Intel Xeon).", "Together these used 3.7 vCPU-hours."]}}